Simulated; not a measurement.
{"formula": "MgSiO3", "space_group": "C2/c", "property": "doping limits", "method": {"name": "r²SCAN supercells of the charged native defects, at one k-point, corrected for their size, and set against HSE06's band edges", "program": "VASP 6.6.1, with our DFT code for the band edges and the permittivity, and pydefect 0.10.1 for the correction", "known_error": "Where two crystals' limits differed by 0.75 eV or more, the one with the lower value had reached the higher measured carrier density in 26 of 26 p-type pairs, mostly against three oxides, and 36 of 47 n-type ones, and in wide gaps the limits can be too hopeful by 0.7 eV or more."}, "notes": ["The limits are from vacancies of Mg, Si and O; interstitial Mg, Si and O; the antisites O on Mg, O on Si, Mg on O, Si on O, Si on Mg and Mg on Si. Net charges are in brackets, with any spin. With its electrons paired, each is taken at its usual charges, or, if it has none, at growing charges of both signs, up to one that is too great for it, and beyond 4 only as far as its ions' full charges lead. Unpaired electrons are tried where one of those states has a level for them. A listed state needn't be the defect's stable one anywhere in the gap, and at a high charge may include carriers that the host traps beside it. The supercell has 80 atoms, and its images lie 9.6 Å apart. There, at one mean-value k-point, away from Γ, VASP relaxed 129 defect structures with PBEsol, and then, with r²SCAN, each defect's best at each charge that it held. A relaxation stops, often at its first step in the second functional, once it is predicted to gain under 4 meV more in the first or 8 meV in the second, and that gain is counted. One that runs out of steps may have up to 50 meV left. The size correction (after Kumagai and Oba) uses a static permittivity of 6.1 to 8.3 by axis.", "A limit is the Fermi level at which the first of these native defects costs nothing, and says nothing of whether a dopant dissolves or is shallow.", "The remaining notes are on the crystal's structure and ground state.", "A real form can lie above another if it is made at high pressure or temperature. DFT can also misrank two forms, as r²SCAN puts rutile above anatase, and hcp Co above bcc.", "The gap in r²SCAN is typically 20 to 30% too narrow, by our tests."], "caution": "Some of these results are doubtful; see the notes after them.", "structure": {"cell": {"a": 9.39, "b": 8.818, "c": 4.993, "beta": 102.45}, "sites": [["Mg", "4e", 0, 0.0958, 0.25], ["Mg", "4e", 0, 0.7286, 0.25], ["Si", "8f", 0.2017, 0.4095, 0.2853], ["O", "8f", 0.1211, 0.2656, 0.1322], ["O", "8f", 0.1218, 0.0916, 0.6408], ["O", "8f", 0.1469, 0.4419, 0.5785]], "relaxed_in": "r²SCAN", "starting_structure": "a calculated one from the Materials Project"}, "values": {"host_band_gap_eV": 6.64, "p_type_limit_above_valence_band_eV": 0.87, "n_type_limit_below_conduction_band_eV": 0.87, "growth_for_these_limits": "the best for each doping", "are_only_lower_bounds": true}, "ground_state": {"method": "r²SCAN", "program": "our DFT code", "energy_above_hull_meV_per_atom": 9, "magnetic_order": "none"}, "notes_on_the_results": {"notes": ["Aligned by the mean electrostatic potential, HSE06's valence-band top lies 0.88 eV below r²SCAN's, and its conduction-band bottom 0.20 eV above r²SCAN's, whose gap is 5.55 eV with the supercell's settings. The chemical potentials are bounded by the crystal's competing phases, calculated in our DFT code with r²SCAN at 0 K, and by O₂ at 1000 K and 1 bar, with free energies from CODATA and the NIST-JANAF tables. Any lower form of its own formula is ignored. These energies put the crystal 2 meV per atom above its competing phases of other formulas, which is within the functional's error, so it is taken as level with them, which narrows the chemical potentials' range or fixes them.", "p-type limit: 0.87 eV, counted from the valence-band top into the gap. With the Fermi level there, Si on Mg (2+) costs nothing. This is with chemical potentials, counted from the elements at 0 K, of −5.15 eV for Mg, −6.86 eV for Si and −1.10 eV for O, in equilibrium with O₂ gas at 1000 K and 1 bar, solid SiO₂ from the Materials Project and solid Mg₂SiO₄ from the Materials Project.", "In that growth, with the Fermi level at the valence-band top, the formation energies, in the order in which the donors would pin it, are −1.74 eV for Si on Mg (2+), −0.83 eV for the O vacancy (2+), −1.00 eV for Mg on O (4+), 0.01 eV for interstitial Mg (2+), 1.51 eV for interstitial Si (4+), 2.47 eV for Si on O (6+), 3.42 eV for Si on O (5+, spin 1/2), 4.04 eV for Si on O (4+), 3.10 eV for Mg on O (3+, spin 1/2), 4.37 eV for interstitial Si (3+, spin 1/2), 6.69 eV for Si on O (3+, spin 1/2), 4.64 eV for Mg on O (2+), 3.19 eV for Si on Mg (+, spin 1/2), 8.00 eV for O on Mg (2+), 4.28 eV for the O vacancy (+, spin 1/2), 8.85 eV for Si on O (2+), 4.67 eV for interstitial Mg (+, spin 1/2), 6.23 eV for O on Mg (+, spin 1/2), 6.51 eV for O on Si (+, spin 3/2), 9.76 eV for Mg on O (+, spin 1/2) and 11.97 eV for Si on O (+, spin 1/2). Where a defect costs more at a greater charge, by these energies it never takes that charge with the Fermi level in the gap. Si on Mg (2+) has 6 O at 1.81 to 1.91 Å, where Mg had 6 O at 2.04 to 2.15 Å.", "n-type limit: 0.87 eV, counted from the conduction-band bottom into the gap. With the Fermi level there, the Mg vacancy (2−) costs nothing. This is with chemical potentials, counted from the elements at 0 K, of −1.71 eV for Mg, 0.00 eV for Si and −4.53 eV for O, in equilibrium with elemental Si, solid SiO₂ from the Materials Project and solid Mg₂SiO₄ from the Materials Project.", "In that growth, with the Fermi level at the conduction-band bottom, the formation energies, in the order in which the acceptors would pin it, are −1.73 eV for the Mg vacancy (2−), −0.99 eV for Mg on Si (2−), −0.63 eV for O on Mg (4−), −0.02 eV for interstitial O (2−), 0.61 eV for the Si vacancy (4−), 1.94 eV for O on Mg (3−, spin 1/2), 4.29 eV for O on Si (6−), 3.78 eV for Si on O (4−), 5.11 eV for O on Si (5−, spin 1/2), 3.20 eV for the Si vacancy (3−, spin 1/2), 3.85 eV for Si on O (3−, spin 1/2), 5.67 eV for Mg on O (4−), 3.35 eV for Si on O (2−), 6.74 eV for O on Si (4−), 5.15 eV for Mg on O (3−, spin 1/2), 4.94 eV for O on Mg (2−), 4.97 eV for Mg on O (2−), 2.64 eV for Mg on Si (−, spin 1/2), 8.29 eV for O on Si (3−, spin 1/2), 3.61 eV for interstitial O (−, spin 1/2), 4.02 eV for Si on O (−, spin 1/2), 9.99 eV for O on Si (2−), 6.87 eV for Mg on O (−, spin 1/2), 9.11 eV for O on Mg (−, spin 1/2) and 13.25 eV for O on Si (−, spin 1/2). Where a defect costs more at a greater charge, by these energies it never takes that charge with the Fermi level in the gap. For the Mg vacancy (−) there is only a rough estimate from PBEsol, by which it would pin the Fermi level later. Around the Mg vacancy (2−), its 6 nearest O (at first 2.00 to 2.33 Å away) move about 0.15 Å outwards.", "HSE06 often falls short in a gap this wide. DD-RSH-CAM, a hybrid whose exact exchange follows the crystal's screening in r²SCAN, puts the band edges 9.0 eV apart, by our DFT code and without spin–orbit coupling. In oxides that is often 0.5 eV or more too wide. With its edges in place of HSE06's, the same defects would give a p-type limit of 2.59 eV and an n-type limit of 1.50 eV. That can't be trusted across so large a difference, but the limits from HSE06 are probably too hopeful.", "O on Mg (4+), O on Mg (3+), O on Si (2+) and Mg on O (5+) are left out, since each doesn't hold that charge here, and takes electrons from the valence band or from distant atoms. Whether a defect holds a charge was tested only in PBEsol or r²SCAN, so a state that is left out might be held with the Fermi level between r²SCAN's band edge and HSE06's. The p-type limit lies beyond r²SCAN's own band edge, so such a state could pin the Fermi level sooner. A hole or an electron in a wide orbital that is made of a band's own states is taken to move with that band's edge from r²SCAN to HSE06. The formation energies above include that change, which is 1.77 eV for O on Mg (2+).", "A self-trapped hole in the perfect crystal, which isn't counted here, costs nothing with the Fermi level 0.91 eV above the valence-band top, so by this method it pins the Fermi level there first.", "The remaining notes are on the crystal's structure and ground state.", "The crystal lies 9 meV per atom above another structure of this formula, a measured one (COD 1548551) in space group P2_1/c."]}, "run_times": {"this_property": ["Our DFT code, r²SCAN single point (20 atoms, 48 k-points): 9 s on 4 vCPUs (AMD EPYC).", "Our DFT code, HSE06 single point with band energies (20 atoms, 36 k-points, bands at 1 k-point): 38 s on 16 vCPUs (AMD EPYC).", "Our DFT code, r²SCAN single point with band energies (20 atoms, 90 k-points, bands at 4 k-points): 12 s on 4 vCPUs (AMD EPYC).", "Our DFT code, r²SCAN DFPT Γ-point phonons, permittivity and Born charges with their ground state (20 atoms, 48 k-points, further k-points of its own for the field's response): 43 s on 16 vCPUs (AMD EPYC).", "pydefect, finite-size charge corrections, 176 runs: 2 to 4 s each on 4 vCPUs, summing to 8.9 min.", "Our DFT code, r²SCAN DFPT permittivity and Born charges with their ground state (20 atoms, 48 k-points, further k-points of its own for the field's response): 8 s on 16 vCPUs (AMD EPYC).", "Our DFT code, RPA@r²SCAN dielectric matrix at one q-point with its ground state (20 atoms, 2 k-points, 842 empty bands, 150 eV screening cutoff): 16 s on 16 vCPUs (AMD EPYC).", "Our DFT code, DD-RSH-CAM single point (20 atoms, 36 k-points): 36 s on 16 vCPUs (AMD EPYC).", "Our DFT code, DD-RSH-CAM's screened stand-in single point with band energies (20 atoms, 36 k-points, bands at 1 k-point): 83 s on 16 vCPUs (AMD EPYC).", "Its runs, timed or not, include those on the perfect crystal, and any on an element, but not those behind its hull of competing phases."]}}